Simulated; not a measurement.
{"formula": "ZrO2", "space_group": "P4_2/nmc", "property": "point defect", "of": {"defect": "Cr on Zr's site"}, "method": {"name": "DD-RSH-CAM supercell at one k-point, with the atoms relaxed from where r²SCAN left them after a search in PBEsol, and corrected for its size", "program": "VASP 6.6.1, with our DFT code for the band gap and the permittivities, and pydefect 0.10.1 for the correction", "known_error": "Only four levels of V to Ni in semiconductors were checked, which were 0.5 eV from measured ones on average and up to 1.2; those tests had no relaxation in the hybrid. This method failed a later check on 3d metals on a host atom's site, though it would have passed without the cases in Ge. It missed 4 of 13 measured levels, and we allowed at most a fifth. With each missed one put at a band edge, it was off by 27% of the gap on average, and a guess of mid-gap by 28%. That leaves out 32 more, which it hadn't settled or hadn't been run for. Of the 8 in hosts other than Ge it missed 1, and was off by 19%, against that guess's 23%."}, "notes": ["Charges from +2 to −4 were calculated, in a supercell of 60 atoms whose images lie 9.6 Å apart. There, at one mean-value k-point, away from Γ, VASP relaxed 45 defect structures with PBEsol, and then, with r²SCAN, the best at each charge that the defect held. A relaxation stops, often at its first step in the second functional, once it is predicted to gain under 4 meV more in the first or 8 meV in the second, and that gain is counted. One that runs out of steps may have up to 50 meV left. The size correction (after Kumagai and Oba) uses a static permittivity of 18 to 75 by axis.", "Only the nearest neighbours are listed, so longer bonds may be left out.", "The remaining notes are on the crystal's structure and ground state.", "The gap in r²SCAN is typically 20 to 30% too narrow, by our tests."], "caution": "Some of these results are doubtful; see the notes after them.", "values": {"host_band_gap_eV": 6.66}, "structure": {"origin_choice": 2, "cell": {"a": 3.601, "c": 5.228}, "sites": [["Zr", "2a", 0.75, 0.25, 0.75], ["O", "4d", 0.25, 0.25, 0.0532]], "relaxed_in": "r²SCAN", "starting_structure": "a calculated one from the Materials Project"}, "ground_state": {"method": "r²SCAN", "program": "our DFT code", "energy_above_hull_meV_per_atom": 27, "magnetic_order": "none"}, "notes_on_the_results": {"notes": ["VASP then relaxed the perfect cell and seven of the defect's structures in DD-RSH-CAM, on the same lattice. The perfect cell's atoms moved by up to 0.02 Å, which gained 0.04 eV, and the defect's structures were given the same moves beforehand. The valence-band top is the perfect cell's highest level, moved by r²SCAN's step from its k-point to the true top. The gap of 6.66 eV is DD-RSH-CAM's by our DFT code on r²SCAN's structure, plus the 0.04 eV by which relaxing widened it at the cell's k-point. DD-RSH-CAM's share of exact exchange falls from 100% at short range to 20% at long range, which is the inverse of the crystal's electronic permittivity, and is half way between at 0.3 Å. Where a band edge is made of d levels whose shell isn't full, DD-RSH-CAM's gap can be far too wide: by 1 to 3 eV in the monoxides from MnO to NiO (Liu et al., 2020, J. Phys.: Condens. Matter 32, 015502). In our tests it is 0.7 eV too wide in TiO₂, whose shell is empty, and in LiCoO₂, whose cobalt has no moment, it is 6.5 eV where HSE06 gives 4.2.", "With r²SCAN, VASP also ran the states that are stable or nearly so in a larger supercell, of 144 atoms whose images lie 12.7 Å apart, but not every run there finished and came to rest. So they all keep the first cell's energies.", "As the Fermi level rises through the gap, the defect's charge seems to go from +2 to +1, then 0, then −1, then −2, then −4. (+2/+1) lies 1.40 eV above the valence-band top and 5.26 eV below the conduction-band bottom. (+1/0) lies 1.56 eV above the valence-band top and 5.10 eV below the conduction-band bottom. (0/−1) lies 2.21 eV above the valence-band top and 4.45 eV below the conduction-band bottom. (−1/−2) lies 4.70 eV above the valence-band top and 1.96 eV below the conduction-band bottom. (−2/−4) isn't settled: at a charge of −3, a further hole may well be held like the one before it, but this method can't show by how much. Whatever that state's energy, the charges −2 and −4 cross 6.33 eV above the valence-band top and 0.32 eV below the conduction-band bottom. The charge of −2 may not be stable at all, since the state at a charge of −3 may lie lower.", "Counting from the valence-band top, the study from r²SCAN's energies, in HSE06's gap of 5.7 eV, has (+2/+1) at 2.03 eV; (+1/0) at 2.09 eV; (0/−1) at 2.73 eV; (−1/−2) at 4.72 eV; (−2/−3) at 5.52 eV; (−3/−4) at 5.55 eV. That puts (+2/+1) 3.68 eV, (+1/0) 3.62 eV, (0/−1) 2.98 eV, (−1/−2) 0.99 eV, (−2/−3) 0.19 eV and (−3/−4) 0.16 eV below HSE06's conduction-band bottom.", "At a charge of +2, it has 4 O at 1.63 Å, where Zr had 8 O at 2.06 to 2.41 Å (of which 4 O are now 2.77 Å away). At a charge of +1, with one unpaired electron and 85% of the atoms' spin on one Cr, it has 4 O at 1.71 Å, where Zr had 8 O at 2.06 to 2.41 Å (of which 4 O are now 2.75 Å away). At a charge of 0, with two unpaired electrons and 93% of the atoms' spin on one Cr, it has 4 O at 1.81 Å, where Zr had 8 O at 2.06 to 2.41 Å (of which 4 O are now 2.64 to 2.70 Å away). At a charge of −1, with three unpaired electrons and 97% of the atoms' spin on one Cr, it has 6 O at 1.96 to 2.10 Å, where Zr had 8 O at 2.06 to 2.41 Å (of which 2 O are now 2.96 Å away), and lies 0.4 Å off the site. At a charge of −2, with four unpaired electrons and 98% of the atoms' spin on one Cr, it has 6 O at 2.01 to 2.31 Å, where Zr had 8 O at 2.06 to 2.41 Å (of which 2 O are now 2.87 Å away), and lies 0.3 Å off the site.", "In DD-RSH-CAM some of the charge is in a band at a charge of −3, so that state is left out.", "The defect's own relaxation in DD-RSH-CAM gained 0.12 eV at +2, 0.06 eV at +1, 0.02 eV at 0, 0.03 eV at −1, 0.09 eV at −2 and 0.46 eV at −4.", "At a charge of 0 the defect can capture an electron from the conduction-band bottom, which frees 4.45 eV. The atoms then move, by 5.3 amu^½ Å in mass-weighted distance, and give 2.10 eV to phonons, so the emission peaks at 2.35 eV. Of that relaxation, 0.40 eV is the correction for the cell's size, mostly for the ions' polarisation beyond it. The motion and its forces are only those within the cell. By the forces that set off that motion, the phonons' mean energy is 68 meV, and so the Huang–Rhys factor is 31. That makes the band 0.89 eV wide at half its height in the cold, and 0.95 eV at 300 K. The two states' parabolas cross 0.66 eV up, which is the classical barrier to capture without light. Any error in DD-RSH-CAM's gap passes into these energies. Stiff modes rule the phonons' mean energy, so the Huang–Rhys factor is a lower bound. This isn't the light of a transition within Cr's own d or f shells, which wasn't calculated. This hybrid's light wasn't checked against measurement.", "At a charge of 0 and −4 at least one starting structure didn't settle, or rearranged the whole cell, and is left out. Where Cr has a partly filled d or f shell, its levels are less sure, since its starting structures and spins come from semilocal functionals, and a hybrid too can misplace such a shell.", "These further numbers aren't settled. A state at a charge of −3 isn't counted, since some of the charge is in a band. If it is counted, then by DD-RSH-CAM's own states, at +2, +1, 0, −1, −2, −3 and −4, (−2/−3) lies 0.41 eV below the conduction-band bottom, and (−3/−4) lies 0.24 eV below the conduction-band bottom. The energy of so spread an electron depends on the cell. At its one k-point, the perfect crystal's lowest empty level lies 0.13 eV above the conduction-band bottom, and the electron gains up to 0.40 eV by exchange with itself.", "The charge +1 is stable by only 0.08 eV, which is within this method's error, so it may not be stable at all.", "This defect has no settled list of stable charges in HSE06 or DD-RSH-CAM, so the functionals aren't compared on those, or on whether it has donor or acceptor levels. Of the levels that can be compared, (+2/+1) differs most: r²SCAN, HSE06 and DD-RSH-CAM put it 36%, 28% and 21% of the way up their gaps, and differ by 15% of the gap. Levels that aren't settled in HSE06 or DD-RSH-CAM are left out of this comparison, and the functionals may differ more on those. These results aren't independent: each hybrid starts from r²SCAN's structures and spins and tries no other charge, and r²SCAN takes HSE06's band edges.", "Across a series of dopants on Zr's site in this crystal, r²SCAN, HSE06 and DD-RSH-CAM mostly agree on the trend of the levels that all three give as values. Among 11 dopants, 37 pairs of those levels have the same charges and lie at least 5% of the gap apart in some functional, and all three put 35 of these pairs in the same order. That leaves out any level that one of them doesn't settle, on which they may agree less. On whether a dopant can turn positive, negative, both or neither anywhere in the gap, they agree for 9 of the 9 whose stable charges all three give.", "The remaining notes are on the crystal's structure and ground state.", "The crystal lies 27 meV per atom above another structure of this formula, a measured one (COD 2300296) in space group P2_1/c."]}, "run_times": {"this_property": ["Our DFT code, r²SCAN DFPT permittivity and Born charges with their ground state (6 atoms, 150 k-points, further k-points of its own for the field's response): 7 s on 4 vCPUs (AMD EPYC).", "Our DFT code, RPA@r²SCAN dielectric matrix at one q-point with its ground state (6 atoms, 8 k-points, 609 empty bands, 150 eV screening cutoff): 5 s on 4 vCPUs (AMD EPYC).", "Our DFT code, DD-RSH-CAM single point (6 atoms, 72 k-points): 10 s on 16 vCPUs (AMD EPYC).", "Our DFT code, DD-RSH-CAM's screened stand-in single point with band energies (6 atoms, 72 k-points, bands at 4 k-points): 15 s on 16 vCPUs (AMD EPYC).", "Our DFT code, r²SCAN single point (6 atoms, 150 k-points): 6 s on 4 vCPUs (Intel Xeon).", "Our DFT code, HSE06 single point with band energies (6 atoms, 72 k-points, bands at 4 k-points): 11 s on 16 vCPUs (AMD EPYC).", "Our DFT code, r²SCAN single point with band energies (6 atoms, 256 k-points, bands at 4 k-points): 9 s on 4 vCPUs (Intel Xeon).", "Our DFT code, r²SCAN DFPT Γ-point phonons, permittivity and Born charges with their ground state (6 atoms, 150 k-points, further k-points of its own for the field's response): 19 s on 4 vCPUs (AMD EPYC).", "pydefect, finite-size charge corrections, 57 runs: 1 to 3 s each on 4 vCPUs (AMD EPYC), summing to 2.1 min.", "Its runs, timed or not, include those on the perfect crystal, and the semilocal search for the defect's structures."]}}